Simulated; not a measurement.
{"formula": "NaDyNiWO6", "space_group": "P2_1", "property": "altermagnetism and spin splitting", "method": {"name": "r²SCAN+U (U = 2.4 eV on Ni and 3 eV on W)", "program": "our DFT code", "known_error": "Its classing of a given order agreed with a second analysis for all 137 antiferromagnets in our tests, so it is as sure as the calculated order and structure."}, "notes": ["The class leaves out the moments of the 4f electrons that are held in the core, and so holds only while those have no order of their own.", "The values leave out spin–orbit coupling.", "The remaining notes are on the crystal's structure and ground state.", "Dy is calculated as trivalent, with its 4f electrons held in the core, so their moment and levels are left out. Its PAW file is pslibrary's, regenerated with an added f projector that was set by agreement with VASP.", "In our tests on oxides of divalent Mn or Ni, the gap in r²SCAN with a U was mostly too narrow, by up to 1.8 eV.", "With spin–orbit coupling a gap in r²SCAN+U is usually too narrow, so it needn't be nearer the real one than the gap without.", "The ground state's values with spin–orbit coupling are our DFT code's without it, plus the changes that VASP finds in r²SCAN+U, since our DFT code can't add it with our PAW files that hold 4f electrons in the core.", "r²SCAN+U can choose the wrong magnetic order, or give one to a crystal that really has none."], "caution": "The crystal's structure or ground state is in some doubt; see the notes after the results.", "values": {"is_altermagnet_without_4f_moments": false, "largest_spin_moment_within_a_sphere_without_4f_moments_μB": 1.7, "best_other_order_less_best_altermagnet_meV_per_magnetic_atom": -4.3}, "structure": {"cell": {"a": 5.314, "b": 5.496, "c": 7.741, "beta": 90.12}, "sites": [["Na", "2a", 0.2459, 0, 0.0015], ["Dy", "2a", 0.2653, 0.1027, 0.5007], ["Ni", "2a", 0.25, 0.5434, 0.7502], ["W", "2a", 0.2395, 0.5385, 0.2342], ["O", "2a", 0.0544, 0.2189, 0.7792], ["O", "2a", 0.0746, 0.2384, 0.2166], ["O", "2a", 0.1454, 0.5049, 0.4953], ["O", "2a", 0.3293, 0.568, 0.0092], ["O", "2a", 0.4401, 0.8175, 0.3139], ["O", "2a", 0.466, 0.8428, 0.687]], "relaxed_in": "r²SCAN+U (U = 2.4 eV on Ni and 3 eV on W)", "starting_structure": "a calculated one from the Open Quantum Materials Database"}, "ground_state": {"method": "r²SCAN+U", "program": "our DFT code", "energy_above_hull_meV_per_atom": 2, "magnetic_order_without_4f_moments": "antiferromagnetic"}, "notes_on_the_results": {"notes": ["In the calculated order, spins are opposed in all of the Ni–Ni pairs at 5.31 Å and in half at 5.44 Å. The real crystal's pattern can be another.", "It isn't an altermagnet, since a translation takes one spin's atoms to the other's, which makes the two spins' bands the same at every k-point. Of the orders that were searched, the best altermagnet lies 4.3 meV per Ni higher. That compares the best order of each sort on the structure and k-points of the search's rougher runs, and so leaves out what each gains by relaxing.", "The remaining notes are on the crystal's structure and ground state.", "The ground state's band edges weren't searched for again with spin–orbit coupling, so its gap with that may be too wide."]}}